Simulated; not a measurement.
{"formula": "Mg4ZrN4", "space_group": "P-1", "property": "point defect", "of": {"defect": "Al on Zr's site"}, "method": {"name": "r²SCAN supercell at one k-point, searched from several starting structures in PBEsol, corrected for its size, and set against HSE06's band edges", "program": "VASP 6.6.1, with our DFT code for the band edges and the permittivity, and pydefect 0.10.1 for the correction", "known_error": "Twenty-four acceptors' levels were 0.26 eV from measured ones on average, and mostly too deep, and localised holes were up to 0.8 eV too deep; formation energies were 0.5 eV off for Schottky and Frenkel pairs, nearly all in halides, and a like calculation of neutral oxygen vacancies was 0.8 eV off."}, "notes": ["Charges from +3 to −1 were calculated, in a supercell of 72 atoms whose images lie 10.4 Å apart. There, at one mean-value k-point, away from Γ, VASP relaxed 17 defect structures with PBEsol, and then, with r²SCAN, the best at each charge that the defect held. A relaxation stops, often at its first step in the second functional, once it is predicted to gain under 4 meV more in the first or 8 meV in the second, and that gain is counted. One that runs out of steps may have up to 50 meV left. The size correction (after Kumagai and Oba) uses a static permittivity of 12.3 to 16.7 by axis.", "Aligned by the mean electrostatic potential, HSE06's valence-band top lies 0.59 eV below r²SCAN's, and its conduction-band bottom 0.04 eV below r²SCAN's, whose gap is 1.85 eV with the supercell's settings. Unless it is said below, a deep level stays put while those edges move, so its depth changes by that edge's shift.", "The remaining notes are on the crystal's structure and ground state.", "The gap in r²SCAN is typically 20 to 30% too narrow, by our tests."], "caution": "Some of these results are doubtful; see the notes after them.", "values": {"host_band_gap_eV": 2.41, "stable_charges": null, "transition_levels": [{"charges": "+2/+1", "above_valence_band_eV": null, "below_conduction_band_eV": null}, {"charges": "+1/0", "above_valence_band_eV": null, "below_conduction_band_eV": null}, {"charges": "0/-1", "above_valence_band_eV": 0.8, "below_conduction_band_eV": 1.61, "kind": "hole localised at the defect"}], "formation_energy_with_fermi_level_at_valence_band_top_eV": {"+2": 0.54, "+1": null, "0": 1.07, "-1": 1.87}, "formation_energy_with_fermi_level_in_mid_gap_eV": 0.66, "growth_for_these_energies": {"favours_the_defect": "most", "chemical_potentials_from_elements_at_0_K_eV": {"Al": -2.23, "Zr": -3.53}, "in_equilibrium_with": ["the phases into which the crystal would decompose, in its place", "N₂ gas at 1000 K and 1 bar", "solid Mg₃N₂ from the Materials Project", "solid MgZrN₂ from the Materials Project", "solid AlN from the Materials Project"]}, "unpaired_electrons": {"+2": 1, "+1": 0, "0": 1, "-1": 0}, "capture_of_a_carrier": {"charge_before": 0, "captures": "electron", "zero_phonon_line_eV": 1.61, "relaxation_energy_eV": 0.6, "mean_phonon_energy_meV": 60, "huang_rhys_factor": 9.9, "classical_barrier_to_nonradiative_capture_eV": 0.43, "emission_peak_if_radiative_eV": 1.01, "emission_width_at_300_K_eV": 0.49}}, "structure": {"cell": {"a": 5.596, "b": 5.639, "c": 8.385, "alpha": 70.53, "beta": 81.18, "gamma": 67.37}, "sites": [["Mg", "2i", 0.2175, 0.3341, 0.2824], ["Mg", "2i", 0.2402, 0.5535, 0.9287], ["Mg", "2i", 0.2445, 0.9963, 0.0808], ["Mg", "2i", 0.2572, 0.7359, 0.5003], ["Zr", "2i", 0.2306, 0.1092, 0.7172], ["N", "2i", 0.0056, 0.0846, 0.3043], ["N", "2i", 0.0219, 0.3168, 0.8826], ["N", "2i", 0.3465, 0.3388, 0.4947], ["N", "2i", 0.4952, 0.8009, 0.8993]], "relaxed_in": "r²SCAN", "starting_structure": "a calculated one from the Materials Project"}, "ground_state": {"method": "r²SCAN", "program": "our DFT code", "energy_above_hull_meV_per_atom": 115, "magnetic_order": "none"}, "notes_on_the_results": {"notes": ["The charges' crossing (+2/−1) lies 0.44 eV above the valence-band top. At the level (0/−1) the hole is localised on a pair of N that were 3.07 Å apart. Its energy is taken from the orbital that it empties, in the distorted cell with that orbital filled, since r²SCAN would spread it out, and moves with the valence-band top from r²SCAN to HSE06.", "At a charge of −1, it has 4 N at 1.89 to 1.99 Å, where Zr had 4 N at 2.05 to 2.12 Å. At a charge of +2, with one unpaired electron and 79% of the atoms' spin on two N, it has 4 N at 1.80 to 1.95 Å, where Zr had 4 N at 2.05 to 2.12 Å, and lies 0.3 Å off the site, and one N atom has moved 1.6 Å off its site, and two N have formed a bond of 1.48 Å. At a charge of 0 the defect has the localised hole. It is shared by two N, which close from 3.07 to 2.91 Å and hold 48% and 20% of its orbital.", "At a charge of +1 it or the atoms near it can rearrange, but the best such structure that was found misses being stable by 0.33 eV where it comes nearest: it has 4 N at 1.82 to 1.91 Å, where Zr had 4 N at 2.05 to 2.12 Å, and 2 N atoms have moved 0.7 to 0.8 Å off their sites.", "These energies put the crystal 115 meV per atom above its competing phases of other formulas, so it is taken as level with them, which narrows the chemical potentials' range or fixes them.", "At a charge of 0 the defect can capture an electron from the conduction-band bottom, which frees 1.61 eV. The atoms then move, by 1.3 amu^½ Å in mass-weighted distance, and give 0.60 eV to phonons, so the emission peaks at 1.01 eV. Of that relaxation, 0.22 eV is the correction for the cell's size, mostly for the ions' polarisation beyond it. The motion and its forces are only those within the cell. By the forces that set off that motion, the phonons' mean energy is 60 meV, and so the Huang–Rhys factor is 9.9. That makes the band 0.45 eV wide at half its height in the cold, and 0.49 eV at 300 K. The two states' parabolas cross 0.43 eV up, which is the classical barrier to capture without light. Any error in HSE06's gap passes into these energies. Stiff modes rule the phonons' mean energy, so the Huang–Rhys factor is a lower bound. In our tests in GaN, this method's emission peaks were 0.15 to 0.9 eV too low.", "These further numbers aren't settled. A state at a charge of +3 isn't counted, since this method can't put a further, loosely held hole on the same footing as the trapped first one. If it is counted, then by r²SCAN's own states, at +3, +2, +1 and −1, without the trapped one, (+3/+2) lies 0.16 eV above the valence-band top.", "The closed shell at a charge of +1 came out unstable beside a stable open one, from whose structure it wasn't started. So a lower form or spin of it may have been missed, and its energy and levels aren't settled. By this method a hole also traps itself in the perfect crystal, by 0.36 eV, so no more than the rest of its depth binds it to the defect.", "These numbers aren't settled, and are only for information. The charges that came out stable are +2, 0 and −1. With the Fermi level at the valence-band top, the formation energy came out at 1.14 eV at a charge of +1. Counted from the valence-band top, the runs put the level (+2/0) at 0.26 eV.", "N₂ is taken as no richer than at 1000 K and 1 bar, and all else is at 0 K. With the Fermi level less than 0.54 eV below the conduction-band bottom its energy is below zero, so it would form until it had pushed the Fermi level back. No growth is in equilibrium with so unstable a crystal. Its own atoms' chemical potentials are on average 0.12 eV higher than those that are used, and one element's may be many times that, which would shift the formation energies, but not the levels.", "Only the nearest neighbours are listed, so longer bonds may be left out. HSE06 often makes so wide a gap too narrow, by a few tenths of an eV or, in the widest, by over 2 eV, so levels may lie further from one edge or both than is given, and one just inside the true gap may be missed. The edges' error also passes into the formation energies of charged states, and of those with a shallow or localised carrier."]}, "run_times": {"this_property": ["Our DFT code, r²SCAN single point (18 atoms, 48 k-points): 8 s on 4 vCPUs (AMD EPYC 9R45).", "Our DFT code, HSE06 single point with band energies (18 atoms, 48 k-points, bands at 2 k-points): 1.9 min on 16 vCPUs (AMD EPYC).", "Our DFT code, r²SCAN single point with band energies (18 atoms, 90 k-points, bands at 4 k-points): 8 s on 16 vCPUs (AMD EPYC).", "Our DFT code, r²SCAN DFPT Γ-point phonons, permittivity and Born charges with their ground state (18 atoms, 75 k-points, further k-points of its own for the field's response): 71 s on 16 vCPUs (AMD EPYC).", "pydefect, finite-size charge corrections, 23 runs: 2 to 4 s each on 4 vCPUs, summing to 52 s.", "Its runs, timed or not, include those on the perfect crystal, and any on an element, but not those behind its hull of competing phases."]}}